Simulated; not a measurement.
{"formula": "ZrNbHgC", "space_group": "P-3m1", "property": "plasma frequency and Fermi velocity", "method": {"name": "r²SCAN", "program": "The DFT code and BoltzTraP2 26.3.1", "known_error": "In our tests on 28 metals, its plasma frequencies missed the measured ones by 13% in the median and were mostly too high, most of all in the magnets Fe and FeSn, at 1.7 and 2.6 times the measured."}, "notes": ["BoltzTraP2 interpolated the bands from 198 irreducible k-points. The sums over the Fermi surface are at 300 K, without spin–orbit coupling. The plasma frequency is Drude's, unscreened. All electrons are taken to have one mean free path λ, which isn't calculated. Correlations that make electrons heavier are left out."], "values": {"plasma_frequency_eV": 3.85, "rms_fermi_velocity_1e5_m_per_s": 5.3, "resistivity_times_mean_free_path_1e-16_ohm_m2": 18.2, "lowest_plasma_frequency_eV": 2.17, "highest_plasma_frequency_eV": 4.46, "resistivity_times_mean_free_path_along_best_axis_1e-16_ohm_m2": 13.7, "resistivity_times_mean_free_path_along_worst_axis_1e-16_ohm_m2": 52.9}, "structure": {"cell": {"a": 3.296, "c": 14.399}, "sites": [["Zr", "2d", "1/3", "2/3", 0.0876], ["Nb", "2d", "1/3", "2/3", 0.4242], ["Hg", "2d", "1/3", "2/3", 0.7413], ["C", "1a", 0, 0, 0], ["C", "1b", 0, 0, 0.5]], "relaxed_in": "r²SCAN", "starting_structure": "a calculated one, made by putting other elements into a structure from the Materials Project or the Crystallography Open Database and relaxing it with the learned potential PET-OMat"}, "ground_state": {"method": "r²SCAN", "program": "dft", "energy_above_hull_meV_per_atom": 42, "magnetic_order": "none"}, "notes_on_the_results": {"notes": ["The plasma frequency is 4.46 eV in the ab plane and 2.17 along c, with a root mean square of 3.85. On their own k-mesh, these sums have 0.34 states per eV and atom at the Fermi level.", "The resistivity times λ is 13.7 × 10⁻¹⁶ Ω m² in the ab plane and 52.9 along c, with a harmonic mean of 18.2."]}, "run_times": {"this_property": ["r²SCAN single point with band energies (8 atoms, 432 k-points, bands at 88 k-points): 24 s on 4 vCPUs (Intel Xeon).", "r²SCAN single point with band energies, 2 runs (8 atoms, 432 k-points): 10 s (bands at 198 k-points) and 19 s (bands at 320 k-points) on 16 vCPUs (Intel Xeon).", "BoltzTraP2, band interpolation and Boltzmann transport, 2 runs (8 atoms): 3 s (4 bands, 198 irreducible k-points) and 4 s (3 bands, 88 irreducible k-points) on 4 vCPUs (AMD EPYC).", "Together these used 9.8 vCPU-minutes."]}}